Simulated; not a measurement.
{"fragment": "HCO", "formula": "CHO", "covered_by": "Me-amd*, 4 in the cell, or 2.5 a nm²", "abbreviations": {"Me-amd": "N,N'-dimethylacetamidinate, C4H9N2"}, "face": "Ir(111)", "about": "Part of a network of reactions for the thermal atomic layer deposition of Ir on itself. The slab was cut from the crystal at rev-vdW-DF2's lattice (a = 3.859 Å), and is 11.1 Å thick, with its lowest 67% of atoms held. In rev-vdW-DF2's tests of this slab with Cl, CO and an adatom, a finer k-mesh than the energies' moved an energy of adsorption by up to 0.02 eV (1.0%), a wider cell (where the site was the same) by 0.05 eV (2.3%), and more held layers by 0.06 eV (2.9%), where the percentages are of those energies' mean size.", "method": "Plane-wave PAW DFT in our DFT code. rev-vdW-DF2 made the structures and vibrations, from starts that learned potentials proposed, and r²SCAN+rVV10, optB88-vdW and RPBE are single points on those structures. optB88-vdW is close kin to rev-vdW-DF2, so their agreement shows little. RPBE has no dispersion, so it binds large fragments too weakly, to the slab and to each other. A star marks what is adsorbed. Energies are electronic, with no zero-point energy unless they say so. PET-MAD ran with D3 dispersion. The slab is Ir150, with its lowest 100 atoms held, in a cell of 1.61 nm² by 30 Å, with a dipole correction. Its k-mesh is 2×2 shifted for structures and 3×3 shifted for energies, which are extrapolated from a Gaussian smearing of 0.2 eV. Each energy had a search for lower electronic states. rev-vdW-DF2's also tested for a magnet, and the other methods have spin only where it found one. In a bond or a structure the slab's atoms are marked (s) and the layer's (l), and z is from the slab's highest atom under the layer alone. Atoms count as bonded within 1.22 times the sum of their covalent radii plus 0.1 Å, and hollows of different stacking aren't told apart. Wavenumbers are with the slab held still, so by the reduced mass the stretch of a bond to one of its atoms is too low, by up to about half where that atom is much the lighter. The layer is held still too, so the stretch of a heavy atom's bond to one of its light atoms can be several times too low. The layer's copies are spectators, and whatever the equation names is added to them. Every structure has that same count, which stay whole on the slab but are arranged anew, and its energy is taken against the layer alone, as its own search arranged it, which needn't be the lowest way. What is added can squeeze the spectators into the rest of a small cell, which can cost more than on a wide face at this coverage. Only a metal atom that is added, bare or in a complex, may bond to spectators, and not if one of its ligands is their like. Any other bond to one counts as another species, and so as another step. Whether such a layer would form, or last at a process's temperature, isn't tested here.", "the_layer_alone_in_rev-vdW-DF2": {"copies_by_their_bonds": {"N to 1 Ir (×2)": 4}}, "known_errors": ["Against 9 binding energies of H, O and small molecules on Ru, Rh and Ir, derived from measurements, the mean absolute error was 0.33 eV (29% of the mean size) in rev-vdW-DF2, 0.49 (43%) in r²SCAN+rVV10, 0.33 (29%) in optB88-vdW and 0.29 (25%) in RPBE. In rev-vdW-DF2, all of them were too strong. RPBE's error is mostly that of NH₃ and two alkanes, which it binds too weakly or not at all. In rev-vdW-DF2, 7 differences between them of over 0.2 eV (0.61 on average) were 25% off, and 100% had the right sign. So rev-vdW-DF2 missed our pass mark (0.2 eV and 25%, with differences under 50% off and 85% right in sign). Trends between faces are barely tested. No measured case had a halogen, a precursor or a large ligand, or was on Mo or a compound.", "That check is of clean faces. Among spectators only two values were checked, water's binding among O on Ru and CO's barrier to burning among O on Rh (with 0.44 of a layer, against the measured 0.5), and the mean absolute error was 0.18 eV (20% of the mean size) in rev-vdW-DF2, 0.33 (37%) in r²SCAN+rVV10, 0.18 (21%) in optB88-vdW and 0.27 (30%) in RPBE. These are too few for a pass.", "A lower arrangement may exist. A fragment that is no step's reactant has seldom had such a start.", "Of 161 random states and tops on covered faces, a search twice as long from another seed found one lower by over 0.1 eV for 29 (18%), by 1.12 eV at most, and only a higher one for 25. It found one for 1 of the 2 that had none.", "In 14 random cases with no spin in the narrower cells, VASP's r²SCAN+rVV10 gave the saddles' heights over their two ends within 0.008 eV of this program's on average (1.0% of their mean size), and 0.04 eV at worst."], "search": "The learned potential PET-MAD relaxed 73 starts, and then 32 changes to the lowest. Some were set aside, as it broke up (5 starts). Another learned potential relaxed the lowest again. DFT relaxed 4 of the proposed structures.", "reaction": "CH4(g) + H2O(g) → HCO* + 2.5 H2(g)", "its_energy_eV": {"covered": {"rev-vdW-DF2": 1.15, "r²SCAN+rVV10": 1.22, "optB88-vdW": 1.07, "RPBE": 1.83, "range": "0.76 eV, 58% of their mean size (0.15 eV without RPBE)", "signs": "agree"}, "clean": {"rev-vdW-DF2": 1.14, "r²SCAN+rVV10": 1.19, "optB88-vdW": 1.09, "RPBE": 1.79}}, "rise_from_the_clean_face_eV": {"rev-vdW-DF2": 0.01, "r²SCAN+rVV10": 0.03, "optB88-vdW": -0.03, "RPBE": 0.04, "range": "0.07 eV, of values near zero (0.06 eV without RPBE)", "signs": "too near zero to tell"}, "in_rev-vdW-DF2": {"bonded": "C to 1 Ir; O to 1 Ir", "bonded_on_the_clean_face": "C to 1 Ir; O to 1 Ir", "bonds_to_the_slab_Å": {"C1–Ir(s)": [1.94], "O3–Ir(s)": [2.22]}, "own_bonds_Å": {"C1–H2": 1.12, "C1–O3": 1.27}, "bader_charge_e": -0.38, "bader_charges_e": {"C1": 0.65, "H2": 0.03, "O3": -1.06}, "work_function_eV": {"the_layer_alone": 3.1, "with_it": 3.07}, "wavenumbers_cm-1": "133 197 262 380 637 789 1200 1343 2807", "to_the_nearest_spectators_Å": ["H2–C(l) 2.71", "O3–C(l) 2.94", "O3–H(l) 3.27"], "structure_Å": "C1 0.00 0.00 1.83; H2 -0.27 -0.58 2.75; O3 0.60 1.10 2.03; Ir(s) -0.40 -0.61 0.04; Ir(s) 0.90 1.72 -0.08; C(l) -2.64 -1.89 2.69; C(l) 2.89 2.84 2.68; H(l) -1.32 3.74 2.26"}, "notes": ["Some of the clean face's values are from a cell of another width."], "run_times": ["a search for a fragment's layers with the learned potential PET-MAD (270 atoms): 10,262 s on 16 vCPUs (AMD EPYC).", "anneals by molecular dynamics, and relaxations with a learned potential, and not DFT (210 atoms): 48 s on one shared H100.", "relaxations with a learned potential, and not DFT, 2 runs (210 to 213 atoms): 1 to 2 s each on one shared H100.", "rev-vdW-DF2 relaxation of a slab in our DFT code, 8 runs (210 to 213 atoms): 426 to 1,731 s each on 16 vCPUs (AMD EPYC, Intel Xeon).", "rev-vdW-DF2 single point on a slab in our DFT code, with a search for lower electronic states, 2 runs (210 to 213 atoms): 1,014 to 1,086 s each on 32 vCPUs (AMD EPYC, Intel Xeon).", "a search for a fragment's poses with the learned potential PET-MAD (153 atoms): 358 s on 16 vCPUs (AMD EPYC).", "a search for a fragment's poses among spectators with the learned potential PET-MAD (213 atoms): 779 s on 16 vCPUs (Intel Xeon).", "r²SCAN+rVV10 single point on a slab in our DFT code, with a search for lower electronic states, 2 runs (210 to 213 atoms): 383 to 612 s each on 32 vCPUs (AMD EPYC, Intel Xeon).", "optB88-vdW single point on a slab in our DFT code, with a search for lower electronic states, 2 runs (210 to 213 atoms): 150 to 194 s each on 32 vCPUs (AMD EPYC, Intel Xeon).", "RPBE single point on a slab in our DFT code, with a search for lower electronic states, 2 runs (210 to 213 atoms): 126 to 217 s each on 32 vCPUs (Intel Xeon).", "rev-vdW-DF2 single point on a slab in our DFT code, with a search for lower electronic states (210 atoms): 254 s on 16 vCPUs (Intel Xeon).", "rev-vdW-DF2 force constants of an adsorbate by finite differences in our DFT code (213 atoms): 1,319 s on 16 vCPUs (AMD EPYC)."]}